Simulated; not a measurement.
{"formula": "Sr2PaScSb4", "space_group": "P2/m", "property": "spin–orbit splittings at the band edges", "method": {"name": "r²SCAN with spin–orbit coupling", "program": "dft", "known_error": "In our tests on 11 semiconductors with no atom heavier than tellurium, r²SCAN's split-off energies were typically 5% under the measured ones (in Carrier and Wei, arXiv:cond-mat/0403409), while its gaps are usually too narrow, and its spin splittings have had only one test against measurement (Sakano et al., arXiv:1205.3005)."}, "notes": ["The bands, and so the gap, were made self-consistent with spin–orbit coupling, with no atom moved.", "The crystal has an inversion, which with time reversal keeps every level twofold, so no band's spins are split.", "The remaining notes are on the crystal's structure and ground state.", "Few compounds of Pa have been made, so a missing competing phase is likelier than usual.", "The ground state's two gaps alone don't show whether spin–orbit coupling has inverted the bands.", "With spin–orbit coupling a gap in r²SCAN+rVV10 is usually too narrow, unless the bands are inverted, so it needn't be nearer the real one than the gap without."], "caution": "Some of these results are doubtful; see the notes after them.", "values": {"r²SCAN_gap_without_the_coupling_eV": 0.44, "r²SCAN_gap_with_the_coupling_eV": 0.3, "valence_top_at": "Γ", "conduction_bottom_at": "Γ", "valence_spin_splitting_meV": 0, "valence_spin_splitting_coefficient_α_eV_Å": 0, "conduction_spin_splitting_meV": 0, "conduction_spin_splitting_coefficient_α_eV_Å": 0}, "structure": {"cell": {"a": 7.614, "b": 4.474, "c": 7.934, "beta": 108.94}, "sites": [["Sr", "1a", 0, 0, 0], ["Sr", "1e", 0.5, 0.5, 0], ["Pa", "1f", 0, 0.5, 0.5], ["Sc", "1g", 0.5, 0, 0.5], ["Sb", "2m", 0.2436, 0, 0.7187], ["Sb", "2n", 0.264, 0.5, 0.2853]], "relaxed_in": "r²SCAN+rVV10", "starting_structure": "a calculated one from the Alexandria database"}, "ground_state": {"method": "r²SCAN+rVV10", "program": "dft", "energy_above_hull_meV_per_atom": 21, "magnetic_order": "none"}, "notes_on_the_results": {"notes": ["In so narrow a gap the coupling may have inverted the bands, which this calculation doesn't check.", "Without the coupling, the valence edge at Γ has three levels within 120 meV. With it, the second pair of levels there lies 150 meV lower than the first, and the third 329 meV lower. The closest fit to one threefold level has a split-off energy of 237 meV. That doesn't count as a value, since the fit misses one of the levels by 45 meV.", "Without the coupling, the conduction edge at Γ has three levels within 479 meV. With it, the second pair of levels there lies 300 meV higher than the first, and the third 793 meV higher. The closest fit to one threefold level has a split-off energy of 556 meV, with the reverse of the coupling's sign in p orbitals. That doesn't count as a value, since they may be unrelated f levels of Pa.", "The remaining notes are on the crystal's structure and ground state.", "In r²SCAN+rVV10, a gap as narrow as this crystal's is often half the real one, or less."]}, "run_times": {"this_property": ["r²SCAN single point, 2 runs (8 atoms): 9 s (36 k-points) and 25 s (144 k-points) on 4 vCPUs (Intel Xeon).", "r²SCAN single point with band energies (8 atoms, 100 k-points, bands at 162 k-points): 11 s on 16 vCPUs (Intel Xeon).", "r²SCAN single point with band energies (8 atoms, 100 k-points, bands at 37 k-points): 24 s on 4 vCPUs (Intel Xeon).", "r²SCAN+SOC single point with band energies (8 atoms, 54 k-points, with a search for the band edges over many further k-points): 8 s on 16 vCPUs (AMD EPYC).", "Together these used 8.9 vCPU-minutes."]}}